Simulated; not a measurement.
{"formula": "Sc6MgTe2", "space_group": "P-62m", "property": "magnetic ground state among collinear orders", "method": {"name": "r²SCAN", "program": "dft", "known_error": "On metals with no moment on V to Ni or in an f shell in our tests, it told rightly whether a magnet has a net moment or is an antiferromagnet in 4 of 7, gave moments to 7 of 18 that have no magnetic order, and made weak magnets' moments several times too large. Its competing phases and elements may have used any of our builds. Put on one zero, their energies agreed within 0.13 meV per atom in nine of ten, but about one magnetic run in fifty ended in another state."}, "notes": ["The moments are spins alone, and a site's is that within a sphere whose radius is about 0.4 of its atom's shortest bond.", "A label such as Sc1 counts that element's sites, in the structure's order.", "The values with spin–orbit coupling rest on a further run, with no atom moved and the spins started along c. All the others leave it out.", "The polarisation is averaged over about 0.1 eV."], "caution": "Some of these results are doubtful; see the notes after them.", "structure": {"cell": {"a": 7.903, "c": 3.889}, "sites": [["Sc", "3f", 0.3997, 0, 0], ["Sc", "3g", 0.7385, 0, 0.5], ["Mg", "1a", 0, 0, 0], ["Te", "2d", "1/3", "2/3", 0.5]], "relaxed_in": "r²SCAN", "starting_structure": "a calculated one from the Alexandria database"}, "values": {"magnetic_order": "ferromagnetic", "kind_of_order_is_decided_in_this_method": false, "net_moment_μB_per_formula_unit": 1.53, "magnetisation_T": 0.085, "site_moments_μB": {"Sc1": 0.12, "Sc2": 0.17, "Mg": 0.03}, "spin_polarisation_at_fermi_level_percent": 12, "with_spin_orbit": {"sizes_of_spin_moments_μB": {"Sc": 0.15}, "net_spin_moment_μB_per_formula_unit": 1.59}, "without_it_on_the_same_k_points": {"sizes_of_spin_moments_μB": {"Sc": 0.15}, "net_spin_moment_μB_per_formula_unit": 1.59}, "list_of_orders": [{"order": "parallel spins", "energy_meV_per_magnetic_atom": 0}, {"order": "spins opposed in all of the Sc2–Sc2 pairs at 3.89 Å", "energy_meV_per_magnetic_atom": 2.6}, {"order": "no moments", "energy_meV_per_magnetic_atom": 6.2}]}, "ground_state": {"method": "r²SCAN", "program": "dft", "energy_above_hull_meV_per_atom": 81}, "notes_on_the_results": {"notes": ["By their coarse meshes of k-points, the list's energies can be several meV off.", "The magnetic order is undecided, since the lowest states are too close to rank with confidence. One of them has opposed spins and no net moment, and the values are for another. The pairs that Te bridges at over 140° are Sc–Te–Sc at 5.72 Å (141°). DFT often gives a metal weak moments that the real one lacks, so this one's may not be real.", "No state is clearly lower than this one, of those found from seven collinear starts. The list's distances and energies, per Sc, are from rougher runs with fewer k-points, on the structure relaxed from parallel spins. With the full k-points, and relaxed only where that promised a gain, the best other state lies 3.8 meV per Sc higher. One rougher run, whose opposed spins are slight within the atomic spheres, ended 1.9 meV per Sc above parallel spins, and isn't counted among the other states."]}}